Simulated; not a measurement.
{"material": "amorphous SiO₂/largely crystalline HfO₂ with an oxide layer of 75% Ta and 25% Dy", "family": "dipole layers between amorphous silica and largely crystalline hafnia", "design": {"dopant": "Dy", "codopant": "Ta", "share": 75}, "added_cations_1e14_per_cm2": {"Dy": 1.81, "Ta": 5.44}, "method": "Learned potentials made this structure. NEP89 quenched the two films, and PET-MAD relaxed them, and then, with every mass set to 25 u, melted the middle of the stack at 5000 K, held it at 3200 K for 4.5 ps, cooled it to 1400 K in 9 ps and then to 100 K, and relaxed it. r²SCAN in our DFT code at 500 eV (PAW, Γ point, dipole correction) then relaxed it for up to 12 steps, towards 0.12 eV/Å. Atoms tagged 0 stayed where the potentials put them, and those tagged 2 moved as one body. The undoped stacks' and crystalline oxides' values were calculated beforehand in our DFT code, with the same PAW files. A threshold shift is the vacuum step of a blank, which is the same stack with a layer of HfO₂, less this stack's. The learned potential is poor for open 4f shells, so it melted Y in place of Dy, and only the DFT relaxation tells the two apart. There Dy is trivalent, with its 4f electrons held in the core, so their levels are left out of the gap.", "check_against_measurements": "This method missed its check: for six elements, differences between mean shifts were 0.32 V off, where 0.25 was allowed and predicting no change gives 0.44. That supports a large change's direction, and not its size. The other quantities are unchecked. Measured with Dy alone, in other stacks: about −0.25 V from a 1 nm cap, of which an unknown share reached the interface (Van Elshocht et al., Journal of Vacuum Science and Technology B 27, 209, 2009).", "limits": "There is no silicon channel, gate metal or fixed charge, and the layer was put at the interface by hand. The potentials have no explicit long-range electrostatics. PET-MAD's energies favour large dipoles more than r²SCAN's do, so it probably exaggerates differences between layers. The slab's free faces can set its gap. The melt's height is fixed by an assumed volume for each oxide, which the added thickness mostly repeats.", "note": "This is one small glass. Its step scatters from glass to glass by 0.6 to 1.2 V, depending on the layer, so only the mean of many is a prediction. A state's shares are as our DFT code divides it among the atoms, and another division would give other shares.", "caution": "Some of these results are doubtful; see the notes after them.", "zero_of_the_shifts": "The blank only adds HfO₂ to HfO₂, which should shift nothing, yet its vacuum step lies 0.26 ± 0.05 V from that of the stack with no layer, for an unknown cause. So the zero of these shifts is unsure by about that much, and those from the blank were mostly more negative than the measured ones. This layer's mean shift is negative from the blank and positive from the stack with no layer, so the calculation doesn't show which way it moves a threshold.", "threshold_shift_of_all_cells_V": {"mean": -0.129, "standard_error": 0.079, "cells": 127, "mean_from_the_stack_with_no_layer": 0.136}, "r2SCAN": {"vacuum_step_hafnia_less_silica_eV": -1.84, "slab_gap_eV": 3.574, "highest_filled_state_shares": {"O": 0.96, "Si": 0.0, "Hf": 0.03, "Ta": 0.0, "Dy": 0.0}, "lowest_empty_state_shares": {"O": 0.34, "Si": 0.01, "Hf": 0.05, "Ta": 0.6, "Dy": 0.01}, "threshold_shift_V": 0.611, "largest_force_left_eV_per_angstrom": 0.725, "dopants": {"Dy": {"effective_coordination_number": 6.03, "oxygen_bond_angstrom": 2.272, "share_of_its_oxygens_on_Si": 0.23, "share_of_its_oxygens_on_Hf": 0.54}, "Ta": {"effective_coordination_number": 4.82, "oxygen_bond_angstrom": 1.933, "share_of_its_oxygens_on_Si": 0.08, "share_of_its_oxygens_on_Hf": 0.65}}, "Si_O_Si_bridges": 46, "oxygens_on_one_Si": 4, "O_O_bonds": 0}, "structure_from_the_learned_potentials": {"cell_angstrom": [10.5, 10.5, 30.0], "elements": "O Si O O Si Si O O O O O Si O Si O Si O O Si O O O O Si Si O Si O Si O Si O O O Si Si O O Si O O O Si O Si O Si Si Si O O O Si Si O O O Si O O O O O O O Si O O O O O O O O O Hf Hf O O O O O O O O Hf O O O O O O O Hf O O O O O O Hf Hf O O O O Hf O Hf Hf O O O Hf Hf O O O O Hf O O O Hf O Hf O O O Hf Hf Hf O Hf O Hf O Hf Hf Hf Hf O O Hf O O O O Ta Ta O O O Ta O O Dy O Ta O O Dy Ta O O O Ta O O O", "tags": "10000011001001100010110110111100101010111001000100110000111000100000101021221112222212211222121221111221111112211112122111212222222222111122111111111111111111111111111111", "positions_angstrom": [[8.343, 9.509, 9.792], [5.124, 1.172, 6.391], [5.323, 3.706, 8.729], [8.865, 1.651, 6.094], [7.66, 2.62, 6.612], [10.136, 1.412, 7.064], [7.88, 1.593, 12.735], [3.963, 0.353, 10.598], [8.237, 4.099, 6.36], [4.528, 6.225, 8.735], [0.21, 8.504, 12.394], [8.641, 9.618, 8.22], [7.549, 8.554, 5.369], [5.355, 0.648, 11.334], [3.016, 2.61, 12.209], [0.167, 6.698, 8.755], [8.772, 8.165, 7.518], [3.753, 8.69, 9.196], [2.911, 10.04, 9.638], [9.89, 0.076, 7.942], [9.875, 4.352, 10.29], [5.281, 1.258, 12.888], [0.75, 8.021, 7.958], [9.714, 7.432, 11.72], [0.989, 9.933, 12.139], [2.434, 0.303, 8.254], [7.239, 8.766, 10.725], [8.15, 7.92, 11.762], [2.34, 3.525, 11.121], [3.319, 4.31, 10.105], [5.025, 7.752, 8.779], [9.002, 6.321, 5.55], [6.115, 1.784, 10.453], [10.246, 2.674, 8.092], [9.343, 1.798, 12.061], [6.013, 2.256, 8.925], [9.874, 3.239, 12.651], [3.163, 4.462, 7.331], [10.294, 2.887, 9.687], [1.446, 4.688, 11.874], [6.285, 9.834, 11.473], [3.552, 1.296, 6.01], [1.809, 5.321, 7.029], [2.1, 10.335, 13.2], [9.44, 5.14, 6.578], [1.423, 5.681, 8.582], [2.34, 0.419, 6.644], [10.337, 4.599, 11.853], [8.935, 7.883, 5.91], [7.305, 10.165, 7.496], [1.606, 9.827, 10.597], [6.206, 3.736, 13.268], [4.047, 4.688, 8.723], [1.264, 8.144, 6.409], [5.156, 1.198, 8.028], [0.493, 4.634, 6.309], [6.249, 7.844, 9.841], [6.562, 2.138, 13.476], [9.261, 1.878, 10.442], [9.471, 5.82, 8.056], [0.996, 1.225, 6.239], [10.416, 8.448, 5.506], [9.72, 5.968, 12.44], [2.024, 6.709, 6.163], [6.22, 2.295, 5.9], [6.49, 9.203, 6.448], [7.465, 2.416, 8.216], [5.609, 8.139, 7.303], [10.226, 7.195, 10.199], [2.268, 9.375, 6.122], [1.311, 2.625, 10.195], [5.518, 10.246, 5.713], [4.36, 5.035, 24.581], [2.59, 5.0, 20.879], [6.844, 10.284, 22.814], [8.319, 3.284, 24.2], [10.014, 6.913, 20.305], [5.564, 8.573, 20.995], [1.021, 2.533, 18.897], [1.594, 3.281, 22.815], [4.362, 8.533, 24.578], [6.841, 3.285, 22.818], [9.566, 3.293, 22.613], [4.362, 1.534, 24.578], [4.564, 7.032, 19.182], [5.729, 5.035, 23.108], [4.319, 10.286, 22.621], [5.021, 6.628, 14.28], [9.04, 1.978, 16.023], [1.594, 6.781, 22.817], [1.92, 1.529, 24.628], [9.614, 1.536, 24.567], [0.467, 1.464, 21.092], [0.481, 5.031, 23.1], [8.414, 1.632, 20.791], [7.174, 8.535, 24.629], [1.919, 5.029, 24.63], [2.865, 9.013, 20.592], [8.233, 8.056, 20.253], [5.551, 1.606, 20.847], [9.957, 2.978, 20.217], [0.484, 8.53, 23.098], [4.316, 6.786, 22.622], [5.216, 4.641, 20.583], [2.896, 5.356, 17.164], [3.625, 3.8, 14.672], [10.474, 1.228, 17.359], [7.436, 8.621, 16.885], [6.398, 8.213, 19.053], [0.484, 1.53, 23.097], [7.175, 1.533, 24.628], [6.979, 6.464, 18.186], [6.734, 9.564, 14.535], [8.89, 10.0, 20.616], [3.684, 3.388, 20.641], [1.92, 8.532, 24.628], [1.49, 6.965, 19.478], [6.843, 6.784, 22.818], [1.597, 10.282, 22.812], [7.902, 0.024, 15.969], [8.488, 4.668, 16.667], [2.001, 0.034, 18.11], [9.613, 5.036, 24.574], [7.019, 1.696, 19.4], [9.614, 8.533, 24.569], [8.32, 6.782, 24.202], [4.314, 3.289, 22.623], [9.567, 6.785, 22.613], [7.172, 5.034, 24.631], [3.065, 3.28, 24.207], [8.32, 10.282, 24.198], [5.731, 1.533, 23.106], [9.57, 10.285, 22.613], [3.066, 10.28, 24.204], [0.196, 8.785, 20.98], [4.524, 10.3, 20.525], [3.031, 1.22, 20.52], [3.245, 6.907, 20.61], [3.066, 6.78, 24.207], [5.732, 8.534, 23.106], [1.492, 10.467, 20.068], [8.931, 2.533, 18.453], [10.197, 4.938, 20.751], [1.188, 6.639, 17.426], [9.697, 6.968, 18.37], [5.948, 4.36, 16.118], [3.65, 3.321, 18.598], [4.758, 9.778, 18.582], [7.547, 3.031, 16.716], [8.556, 6.56, 16.788], [10.288, 0.547, 12.377], [10.069, 0.046, 19.114], [7.014, 1.08, 17.406], [3.412, 9.575, 17.105], [10.217, 6.79, 15.991], [2.201, 8.212, 16.732], [2.942, 1.578, 14.08], [9.763, 10.141, 16.413], [2.018, 3.62, 17.531], [3.686, 0.234, 15.749], [0.534, 4.69, 17.686], [5.134, 5.101, 18.269], [5.14, 4.733, 14.492], [7.117, 10.174, 19.587], [6.734, 1.96, 15.078], [4.847, 8.219, 16.562], [6.131, 7.98, 15.265], [1.514, 2.279, 16.268], [6.555, 3.385, 18.365], [7.485, 6.676, 15.174]]}, "structure_after_r2SCAN": {"cell_angstrom": [10.5, 10.5, 30.0], "elements": "O Si O O Si Si O O O O O Si O Si O Si O O Si O O O O Si Si O Si O Si O Si O O O Si Si O O Si O O O Si O Si O Si Si Si O O O Si Si O O O Si O O O O O O O Si O O O O O O O O O Hf Hf O O O O O O O O Hf O O O O O O O Hf O O O O O O Hf Hf O O O O Hf O Hf Hf O O O Hf Hf O O O O Hf O O O Hf O Hf O O O Hf Hf Hf O Hf O Hf O Hf Hf Hf Hf O O Hf O O O O Ta Ta O O O Ta O O Dy O Ta O O Dy Ta O O O Ta O O O", "tags": "10000011001001100010110110111100101010111001000100110000111000100000101021221112222212211222121221111221111112211112122111212222222222111122111111111111111111111111111111", "positions_angstrom": [[8.365, 9.478, 9.794], [5.124, 1.172, 6.391], [5.323, 3.706, 8.729], [8.865, 1.651, 6.094], [7.66, 2.62, 6.612], [10.136, 1.412, 7.064], [7.937, 1.444, 12.559], [3.927, 0.342, 10.601], [8.237, 4.099, 6.36], [4.528, 6.225, 8.735], [0.153, 8.461, 12.385], [8.641, 9.618, 8.22], [7.549, 8.554, 5.369], [5.358, 0.574, 11.272], [3.152, 2.664, 12.255], [0.167, 6.698, 8.755], [8.772, 8.165, 7.518], [3.753, 8.69, 9.196], [2.889, 10.019, 9.624], [9.89, 0.076, 7.942], [9.938, 4.289, 10.291], [5.354, 1.097, 12.856], [0.75, 8.021, 7.958], [9.694, 7.362, 11.711], [1.02, 9.824, 12.109], [2.434, 0.303, 8.254], [7.253, 8.702, 10.682], [8.128, 7.841, 11.734], [2.407, 3.522, 11.153], [3.339, 4.344, 10.126], [5.025, 7.752, 8.779], [9.002, 6.321, 5.55], [6.109, 1.742, 10.439], [10.246, 2.674, 8.092], [9.441, 1.716, 12.029], [6.013, 2.256, 8.925], [9.863, 3.176, 12.641], [3.163, 4.462, 7.331], [10.391, 2.842, 9.683], [1.465, 4.632, 11.918], [6.26, 9.753, 11.384], [3.552, 1.296, 6.01], [1.809, 5.321, 7.029], [2.229, 10.029, 13.113], [9.44, 5.14, 6.578], [1.423, 5.681, 8.582], [2.34, 0.419, 6.644], [10.358, 4.534, 11.862], [8.935, 7.883, 5.91], [7.305, 10.165, 7.496], [1.571, 9.772, 10.548], [6.175, 3.536, 13.194], [4.047, 4.688, 8.723], [1.264, 8.144, 6.409], [5.156, 1.198, 8.028], [0.493, 4.634, 6.309], [6.279, 7.778, 9.799], [6.664, 1.968, 13.375], [9.412, 1.775, 10.414], [9.471, 5.82, 8.056], [0.996, 1.225, 6.239], [10.416, 8.448, 5.506], [9.72, 5.902, 12.419], [2.024, 6.709, 6.163], [6.22, 2.295, 5.9], [6.49, 9.203, 6.448], [7.465, 2.416, 8.216], [5.609, 8.139, 7.303], [10.221, 7.167, 10.198], [2.268, 9.375, 6.122], [1.411, 2.595, 10.208], [5.518, 10.246, 5.713], [4.898, 4.743, 24.216], [3.226, 4.71, 20.483], [7.382, 9.991, 22.448], [8.857, 2.992, 23.835], [10.583, 6.61, 19.939], [6.146, 8.286, 20.658], [1.598, 2.359, 18.42], [2.132, 2.988, 22.449], [4.9, 8.24, 24.212], [7.379, 2.993, 22.452], [10.105, 3.0, 22.248], [4.9, 1.242, 24.213], [5.158, 6.759, 18.918], [6.267, 4.743, 22.742], [4.858, 9.994, 22.255], [5.31, 6.338, 14.156], [9.507, 1.664, 15.624], [2.132, 6.488, 22.451], [2.458, 1.236, 24.263], [10.152, 1.244, 24.201], [1.079, 1.205, 20.717], [1.019, 4.739, 22.734], [9.029, 1.353, 20.404], [7.712, 8.243, 24.264], [2.457, 4.736, 24.264], [3.438, 8.719, 20.258], [8.825, 7.781, 19.809], [6.115, 1.332, 20.505], [10.601, 2.7, 19.804], [1.022, 8.238, 22.732], [4.854, 6.494, 22.257], [5.842, 4.264, 20.228], [3.606, 5.188, 16.916], [3.818, 3.349, 15.069], [10.984, 0.991, 17.001], [8.016, 8.31, 16.573], [6.958, 7.928, 18.668], [1.022, 1.238, 22.731], [7.713, 1.241, 24.262], [7.553, 6.164, 17.86], [7.198, 9.297, 14.279], [9.449, 9.723, 20.249], [4.262, 3.059, 20.242], [2.458, 8.24, 24.263], [2.042, 6.676, 19.106], [7.381, 6.491, 22.453], [2.135, 9.989, 22.446], [8.464, -0.29, 15.664], [9.005, 4.393, 16.214], [2.575, -0.314, 17.794], [10.151, 4.744, 24.208], [7.602, 1.431, 19.07], [10.152, 8.24, 24.204], [8.858, 6.49, 23.836], [4.852, 2.997, 22.258], [10.105, 6.493, 22.247], [7.71, 4.741, 24.266], [3.603, 2.988, 23.842], [8.858, 9.99, 23.833], [6.27, 1.241, 22.741], [10.108, 9.992, 22.247], [3.605, 9.988, 23.839], [0.749, 8.492, 20.616], [5.134, 10.008, 20.17], [3.619, 0.919, 20.139], [3.788, 6.636, 20.277], [3.604, 6.488, 23.842], [6.27, 8.242, 22.741], [2.074, 10.169, 19.73], [9.494, 2.32, 18.075], [10.829, 4.642, 20.408], [1.762, 6.325, 17.061], [10.263, 6.429, 18.026], [6.384, 4.214, 15.86], [4.226, 3.029, 18.203], [5.305, 9.517, 18.243], [8.078, 2.77, 16.375], [9.085, 6.297, 16.418], [10.432, 0.527, 12.441], [10.642, -0.2, 18.779], [7.652, 0.749, 17.126], [3.937, 9.231, 16.781], [10.724, 6.639, 15.647], [2.774, 7.866, 16.308], [3.175, 1.222, 13.91], [10.309, 9.845, 16.116], [2.767, 3.324, 16.914], [4.198, -0.152, 15.396], [1.252, 4.366, 16.835], [5.704, 4.844, 18.013], [5.22, 4.486, 14.516], [7.628, 9.908, 19.306], [7.016, 1.809, 14.935], [5.468, 7.874, 16.425], [6.602, 7.695, 14.978], [1.99, 1.781, 15.894], [7.094, 3.078, 17.996], [7.946, 6.424, 14.837]]}, "notes_on_the_results": {"known_limit": "Where our DFT code holds a lanthanide's 4f shell in the core, it uses pslibrary's PAW files with an added f projector. That projector was set by agreement with VASP, so a repeat in VASP isn't wholly independent. "}, "run_times": ["melt and quench of 2 cells with the learned potential PET-MAD, 64 runs (170 atoms): 2,599 to 6,915 s each on 4 vCPUs (AMD EPYC, Intel Xeon).", "r²SCAN relaxation in our DFT code, 128 runs (170 atoms): 125 to 1,267 s each on 16 vCPUs (AMD EPYC, Intel Xeon).", "HSE06 single point in our DFT code, 4 runs (170 atoms): 543 to 1,200 s each on 16 vCPUs (AMD EPYC, Intel Xeon)."]}